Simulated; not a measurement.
{"material": "amorphous Sb₂₂Si₈Te₄₆.₉Se₂₃.₁", "family": "chalcogenide glasses", "design": {"Ge": 0, "As": 0, "Sb": 22, "Si": 8, "Ga": 0, "chalcogens": {"Te": 67, "Se": 33}}, "nominal_atomic_percent": {"Sb": 22, "Si": 8, "Te": 46.9, "Se": 23.1}, "method": "One small cell of this glass, which a learned potential quenched from the melt. r²SCAN-D3 in the DFT code relaxed the atoms without spin, in a cell whose volume the potential had set, and HSE06 was run on the result. A gap lies between a cell's highest filled and lowest empty levels at Γ. The gap without tail states leaves about four orbitals per hundred atoms out of each band. The formation energy is from the elements' crystals, with no correction. The quench is many orders of magnitude faster than any real melt's, and the glass has no hydrogen or pores, so a deposited film may be denser or lighter. This composition may crystallise or unmix when it is really melted. In tests r²SCAN-D3 lowered the potential's resting cells by 20 to 75 meV/atom, so the potential's structures are approximate. No glass with Sb and without Ge was compared with measurements. In such selenides this potential has given Sb four Se at 2.72 Å, where measured Ge–Ga–Sb–Se glasses have three at 2.58 Å, so this network may be its artefact.", "check_against_measurements": "None of these values has been checked against measurements.", "atoms_in_the_cell": {"Sb": 18, "Se": 19, "Si": 7, "Te": 39}, "shows_crystalline_order": false, "formation_energy_ev_per_atom": -0.094, "r2scan_gap_ev": 0.3, "r2scan_gap_without_tail_states_ev": 1.219, "hse06_gap_ev": 0.443, "hse06_gap_without_tail_states_ev": 1.572, "relaxation": {"converged": true, "steps": 32, "energy_change_ev": -3.131, "largest_force_left_ev_per_angstrom": 0.056}, "structure_from_the_learned_potential": {"cubic_cell_side_angstrom": 14.141, "positions_angstrom": {"Sb": [[10.892, 2.342, 13.443], [13.947, 12.508, 11.866], [1.571, 1.445, 5.225], [0.189, 2.596, 11.791], [10.066, 7.038, 5.036], [8.749, 11.597, 10.685], [3.003, 5.952, 3.956], [5.796, 10.084, 1.302], [9.734, 6.519, 1.252], [2.9, 4.329, 8.161], [7.327, 13.963, 1.149], [8.101, 3.344, 3.073], [3.049, 10.895, 10.295], [12.695, 10.377, 1.383], [3.779, 10.92, 6.18], [4.984, 13.09, 4.575], [4.995, 4.495, 1.091], [6.987, 8.39, 7.237]], "Se": [[8.804, 13.99, 9.595], [8.462, 7.785, 3.114], [3.651, 3.261, 12.48], [5.353, 1.523, 9.59], [2.032, 9.154, 8.618], [10.223, 11.022, 2.065], [1.063, 5.981, 7.268], [5.499, 5.814, 3.275], [6.126, 5.149, 10.755], [11.626, 9.44, 13.328], [4.848, 9.036, 10.852], [4.578, 6.576, 7.858], [9.74, 12.64, 12.897], [6.146, 12.482, 11.567], [2.361, 6.298, 10.893], [8.036, 4.598, 0.639], [1.282, 10.351, 12.156], [11.168, 11.041, 9.531], [4.645, 6.702, 13.797]], "Si": [[4.204, 5.455, 11.974], [10.307, 9.228, 8.492], [3.563, 7.73, 9.516], [13.757, 4.251, 6.989], [6.921, 0.297, 10.76], [5.602, 3.008, 11.305], [9.813, 10.653, 14.005]], "Te": [[13.28, 10.331, 6.586], [1.933, 0.144, 12.029], [10.746, 13.332, 5.889], [2.393, 13.302, 7.8], [12.857, 8.152, 4.121], [5.284, 8.858, 4.849], [13.218, 5.417, 11.451], [0.509, 2.31, 8.337], [13.991, 12.481, 8.381], [2.653, 12.281, 2.231], [2.216, 4.31, 1.808], [9.316, 9.893, 6.231], [10.685, 4.987, 12.296], [8.504, 8.096, 9.804], [3.842, 3.126, 5.727], [0.47, 11.681, 4.457], [7.149, 11.791, 3.217], [10.801, 4.694, 3.253], [5.607, 1.601, 2.571], [2.711, 8.618, 2.711], [2.165, 0.928, 2.357], [1.038, 8.09, 0.576], [9.61, 1.05, 2.339], [10.586, 1.905, 6.682], [7.751, 9.306, 13.498], [12.272, 7.67, 8.119], [13.858, 3.521, 4.567], [4.495, 12.26, 14.134], [12.733, 13.7, 4.012], [5.89, 11.302, 8.04], [7.459, 1.929, 12.645], [11.951, 1.272, 11.04], [13.484, 2.655, 0.391], [11.41, 4.929, 7.683], [7.929, 2.383, 6.201], [13.336, 12.989, 0.477], [7.853, 5.763, 6.393], [13.349, 6.468, 1.956], [6.885, 13.654, 6.618]]}}, "structure_relaxed_by_dft": {"cubic_cell_side_angstrom": 14.141, "positions_angstrom": {"Sb": [[10.812, 2.311, 13.23], [13.745, 12.638, 11.776], [1.492, 1.409, 5.266], [0.141, 2.51, 11.356], [9.994, 6.733, 5.066], [8.775, 11.414, 10.848], [3.25, 5.781, 4.007], [5.544, 10.117, 1.269], [9.666, 6.456, 1.19], [3.034, 4.352, 8.155], [7.143, 13.951, 1.04], [8.072, 3.213, 3.052], [2.929, 11.013, 10.35], [12.816, 10.347, 1.608], [4.335, 10.661, 6.077], [4.661, 12.943, 4.361], [5.021, 4.406, 0.876], [7.2, 8.196, 7.421]], "Se": [[8.571, 13.765, 9.67], [8.552, 7.84, 3.156], [3.417, 3.309, 12.337], [5.138, 1.249, 9.638], [1.941, 9.307, 8.637], [10.353, 11.343, 2.216], [1.257, 5.966, 7.114], [5.658, 5.628, 3.047], [5.901, 4.96, 10.509], [11.579, 9.364, 13.596], [4.831, 9.184, 10.713], [4.533, 6.796, 7.738], [9.81, 12.603, 12.941], [5.944, 12.287, 11.727], [2.314, 6.362, 10.72], [7.946, 4.479, 0.672], [1.106, 10.536, 12.203], [11.147, 10.985, 9.655], [4.604, 6.693, 13.652]], "Si": [[4.086, 5.491, 11.845], [10.559, 8.977, 8.752], [3.498, 7.884, 9.418], [13.786, 4.357, 7.072], [6.698, 0.072, 10.892], [5.384, 2.864, 11.217], [9.872, 10.727, 0.102]], "Te": [[13.582, 10.142, 6.13], [1.779, 0.22, 11.406], [11.862, 0.348, 7.168], [2.519, 13.041, 7.382], [12.493, 8.382, 3.7], [5.823, 8.688, 4.602], [13.529, 5.779, 12.883], [0.657, 2.425, 8.383], [14.126, 12.243, 8.05], [2.625, 12.304, 2.421], [2.185, 4.258, 1.887], [9.638, 9.439, 6.387], [10.957, 5.069, 12.435], [8.764, 7.777, 9.965], [3.894, 2.893, 5.81], [13.883, 12.183, 4.23], [6.964, 11.797, 3.055], [10.955, 4.636, 2.914], [5.663, 1.69, 2.54], [2.678, 8.472, 2.909], [2.151, 1.271, 2.439], [1.084, 8.252, 0.653], [9.489, 0.935, 2.233], [10.408, 2.578, 6.25], [7.776, 9.321, 13.812], [12.77, 7.751, 8.698], [13.63, 3.431, 4.737], [4.311, 12.464, 0.013], [11.52, 13.493, 4.585], [6.401, 11.805, 7.688], [7.261, 1.891, 12.585], [11.804, 1.344, 10.735], [13.391, 2.106, 0.3], [11.577, 5.274, 7.916], [7.627, 2.153, 6.677], [13.379, 13.454, 0.415], [7.731, 5.564, 6.425], [13.236, 6.467, 1.671], [7.693, 13.568, 5.944]]}}, "run_times": ["a learned potential's quench at 0.5 K/ps in LAMMPS, 4 melts to a run, 4 runs (399 to 401 atoms): 5,829 to 6,168 s each on 4 vCPUs (AMD EPYC).", "a learned potential's quench of 6 small cells in LAMMPS (81 atoms): 359 s on 4 vCPUs (AMD EPYC).", "r²SCAN-D3 relaxation, 6 runs (80 to 83 atoms): 243 to 746 s each on 16 vCPUs (AMD EPYC, Intel Xeon).", "r²SCAN-D3 single point, 6 runs (80 to 83 atoms): 10 to 30 s each on 16 vCPUs (AMD EPYC, Intel Xeon).", "HSE06 single point, 6 runs (80 to 83 atoms): 42 to 90 s each on 16 vCPUs (AMD EPYC, Intel Xeon)."]}